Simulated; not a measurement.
{"formula": "YIr3Si2", "space_group": "P6/mmm", "property": "Mössbauer parameters", "of": {"nucleus": "193Ir"}, "method": {"name": "r²SCAN", "program": "dft", "known_error": "These runs use's own PAW data, which differ from the ground state's."}, "notes": ["Spin–orbit coupling is left out, which can move the gradients at and beside Ir. In our tests it moved some heavy elements' by next to nothing, and Bi's in Bi₂Se₃ by over half."], "caution": "The crystal's structure or ground state is in some doubt; see the notes after the results.", "values": {"sites": {"Ir": {"isomer_shift_mm_per_s": -0.12, "quadrupole_splitting_mm_per_s": 2.12, "Vzz_1e21_V_per_m2": 13.5, "asymmetry": 0.29, "Vzz_axis": "along c"}}}, "structure": {"cell": {"a": 5.52, "c": 3.664}, "sites": [["Y", "1a", 0, 0, 0], ["Ir", "3g", 0.5, 0, 0.5], ["Si", "2c", "1/3", "2/3", 0]], "relaxed_in": "r²SCAN", "starting_structure": "a calculated one from the Alexandria database"}, "ground_state": {"method": "r²SCAN", "program": "dft", "energy_above_hull_meV_per_atom": 68, "magnetic_order": "none"}, "notes_on_the_results": {"notes": ["The parameters are for atoms at rest. Velocities are for the γ ray of 73 keV. The splitting has the sign of eQVzz, for the ground level's tabulated quadrupole moment Q of +751 mb (Stone, IAEA, INDC(NDS)-0833, 2021).", "At Ir, a coarser mesh of k-points changes the quadrupole splitting by 0.13 mm/s.", "By Löwdin's projections in the DFT code, Ir's d orbitals hold 8.11 electrons, and dxy + dx²−y² − (dxz + dyz)/2 − dz² is −0.06, with z along the axis of Vzz. These counts move charge from anions to cations, so they compare only between sites with like neighbours, and to about 0.03 electron. A positive imbalance makes Vzz more positive, but uneven p orbitals, which aren't counted, often outweigh it.", "The isomer shift is against Ir metal, from the density at the nucleus by a straight line that is fitted to the measured shifts of 7 sites. So few sites make the known error itself unsure, and five of them are complex ions, which we calculated in salts of our own choice.", "The remaining notes are on the crystal's structure and ground state.", "Another structure of this formula, one built by analogy with a form of CeIr₃Si₂, in space group Imma, lies 37 meV per atom below the crystal."]}, "run_times": {"this_property": ["r²SCAN single point with electric field gradients (6 atoms, 4,950 k-points): 82 s on 4 vCPUs (Intel Xeon).", "r²SCAN single point with electric field gradients on a coarser k-mesh as a check (6 atoms, 2,448 k-points): 34 s on 4 vCPUs (Intel Xeon).", "r²SCAN single point (6 atoms, 1,134 k-points): 15 s on 4 vCPUs (Intel Xeon).", "Together these used 8.7 vCPU-minutes."]}}